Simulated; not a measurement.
{"material": "amorphous SiO₂/largely crystalline HfO₂ with an oxide layer of 75% La and 25% B", "family": "dipole layers between amorphous silica and largely crystalline hafnia", "design": {"dopant": "B", "codopant": "La", "share": 75}, "added_cations_1e14_per_cm2": {"B": 1.81, "La": 5.44}, "method": "Learned potentials made this structure. NEP89 quenched the two films, and PET-MAD relaxed them, and then, with every mass set to 25 u, melted the middle of the stack at 5000 K, held it at 3200 K for 4.5 ps, cooled it to 1400 K in 9 ps and then to 100 K, and relaxed it. r²SCAN at 500 eV (PAW, Γ point, dipole correction) then relaxed it for up to 12 steps, towards 0.12 eV/Å. Atoms tagged 0 stayed where the potentials put them, and those tagged 2 moved as one body. The undoped stacks' and crystalline oxides' values were calculated beforehand in the DFT code, with the same PAW files. A threshold shift is the vacuum step of a blank, which is the same stack with a layer of HfO₂, less this stack's.", "check_against_measurements": "This method missed its check: for six elements, differences between mean shifts were 0.32 V off, where 0.25 was allowed and predicting no change gives 0.44. That supports a large change's direction, and not its size. The other quantities are unchecked.", "limits": "There is no silicon channel, gate metal or fixed charge, and the layer was put at the interface by hand. The potentials have no explicit long-range electrostatics. PET-MAD's energies favour large dipoles more than r²SCAN's do, so it probably exaggerates differences between layers. The slab's free faces can set its gap. The melt's height is fixed by an assumed volume for each oxide, which the added thickness mostly repeats.", "note": "This is one small glass. Its step scatters from glass to glass by 0.6 to 1.2 V, depending on the layer, so only the mean of many is a prediction. A state's shares are as the DFT code divides it among the atoms, and another division would give other shares.", "zero_of_the_shifts": "The blank only adds HfO₂ to HfO₂, which should shift nothing, yet its vacuum step lies 0.26 ± 0.05 V from that of the stack with no layer, for an unknown cause. So the zero of these shifts is unsure by about that much, and those from the blank were mostly more negative than the measured ones.", "threshold_shift_of_all_cells_V": {"mean": -0.609, "standard_error": 0.068, "cells": 127, "mean_from_the_stack_with_no_layer": -0.345}, "r2SCAN": {"vacuum_step_hafnia_less_silica_eV": -0.891, "slab_gap_eV": 4.215, "highest_filled_state_shares": {"Si": 0.0, "O": 0.95, "Hf": 0.03, "La": 0.01, "B": 0.0}, "lowest_empty_state_shares": {"Si": 0.0, "O": 0.42, "Hf": 0.55, "La": 0.02, "B": 0.0}, "threshold_shift_V": 0.039, "largest_force_left_eV_per_angstrom": 0.091, "dopants": {"B": {"effective_coordination_number": 2.49, "oxygen_bond_angstrom": 1.31, "share_of_its_oxygens_on_Si": 0.2, "share_of_its_oxygens_on_Hf": 0.2}, "La": {"effective_coordination_number": 5.29, "oxygen_bond_angstrom": 2.429, "share_of_its_oxygens_on_Si": 0.2, "share_of_its_oxygens_on_Hf": 0.64}}, "Si_O_Si_bridges": 46, "oxygens_on_one_Si": 4, "O_O_bonds": 0}, "structure_from_the_learned_potentials": {"cell_angstrom": [10.5, 10.5, 29.0], "elements": "Si O Si O O O O O O Si O O O O Si Si O Si O Si O O O O Si O Si Si O O Si O O Si Si Si O O O Si O Si O O O Si Si Si Si O O O O O O O O O O O Si Si O O Si O O Si O O O O O O O Hf Hf O O Hf O O O Hf O O Hf O Hf O O Hf O Hf O O Hf Hf O O Hf O O Hf O O O O Hf Hf Hf O O O O O Hf O Hf O O O O O O O O Hf Hf O O O Hf Hf Hf O O O O O O Hf Hf O O O O La O La La O O La O La La O O O O B B O", "tags": "00010100001101010001111001111001111101100101001000011001000111011110001111212111112121212121211111221211212122221112212222211211122122121222122211111111111111111111", "positions_angstrom": [[9.522, 5.212, 6.264], [1.116, 10.161, 7.475], [8.882, 2.516, 6.257], [0.524, 9.889, 12.008], [2.77, 6.05, 5.432], [8.271, 2.954, 12.239], [8.828, 3.955, 5.48], [6.67, 3.954, 8.83], [2.35, 8.626, 5.55], [1.227, 9.735, 5.885], [9.632, 7.889, 12.338], [8.304, 5.645, 12.116], [7.623, 1.512, 5.99], [4.099, 8.375, 9.817], [9.323, 7.994, 6.204], [3.346, 4.438, 9.044], [2.025, 3.406, 5.169], [4.542, 7.228, 8.715], [2.175, 1.933, 7.22], [1.706, 0.513, 12.308], [8.511, 1.36, 10.191], [0.214, 1.26, 9.027], [1.562, 1.939, 11.51], [5.944, 7.46, 7.896], [6.15, 8.318, 6.516], [3.001, 10.179, 11.742], [8.393, 7.184, 11.546], [9.914, 7.999, 9.304], [2.95, 0.336, 9.277], [8.635, 5.38, 7.632], [1.447, 2.0, 5.763], [5.359, 10.176, 10.883], [6.178, 2.257, 10.777], [6.345, 9.573, 12.022], [9.056, 4.264, 11.616], [1.638, 3.596, 11.56], [1.71, 0.561, 5.042], [4.241, 3.116, 9.291], [5.652, 9.232, 13.454], [3.375, 7.465, 6.0], [9.518, 6.581, 5.422], [7.566, 1.735, 11.414], [7.717, 8.217, 6.096], [4.279, 5.762, 9.367], [3.365, 7.484, 7.625], [2.111, 4.739, 6.146], [0.681, 8.227, 11.81], [8.258, 4.146, 8.607], [6.875, 0.624, 7.157], [3.033, 4.495, 7.441], [9.944, 7.774, 7.71], [7.4, 0.347, 12.299], [0.13, 4.178, 11.95], [5.924, 9.937, 6.609], [8.842, 2.826, 7.855], [9.562, 9.511, 9.708], [4.935, 7.755, 5.545], [0.576, 4.932, 6.644], [10.242, 9.147, 5.516], [0.762, 7.773, 10.216], [9.256, 0.456, 9.107], [5.771, 2.68, 9.26], [5.98, 1.523, 8.149], [8.768, 7.055, 9.969], [3.808, 9.892, 10.361], [8.983, 4.242, 10.014], [7.109, 8.188, 11.599], [1.67, 0.915, 8.372], [10.326, 1.927, 5.886], [8.086, 10.448, 8.002], [2.087, 4.204, 10.066], [1.77, 7.539, 12.713], [2.957, 5.05, 18.749], [8.059, 3.742, 19.467], [1.426, 4.748, 23.953], [2.92, 3.615, 20.126], [8.431, 6.193, 22.423], [8.635, 0.978, 20.281], [6.94, 1.033, 18.3], [9.827, 0.167, 18.194], [9.051, 4.822, 16.259], [5.366, 3.097, 17.013], [6.674, 2.357, 21.947], [9.674, 2.754, 19.981], [1.419, 2.305, 23.891], [6.491, 5.438, 17.777], [3.175, 3.6, 23.53], [7.264, 1.782, 14.854], [6.676, 3.607, 23.534], [3.345, 8.912, 19.175], [4.929, 9.999, 23.95], [3.289, 6.995, 19.644], [10.173, 7.6, 21.932], [2.335, 0.14, 18.883], [4.049, 6.927, 17.712], [1.156, 0.876, 20.273], [5.141, 1.891, 18.645], [4.351, 4.919, 16.948], [6.679, 10.327, 22.137], [8.432, 10.005, 23.948], [9.996, 7.564, 19.741], [3.179, 5.071, 22.138], [1.371, 6.656, 20.274], [6.661, 5.154, 19.707], [10.176, 10.326, 22.126], [5.165, 0.647, 20.29], [3.174, 2.35, 21.942], [0.926, 3.774, 19.829], [4.929, 0.942, 22.428], [10.179, 8.854, 23.516], [1.427, 0.939, 22.415], [10.168, 2.354, 21.936], [4.713, 5.602, 15.215], [1.218, 0.655, 17.326], [8.763, 9.117, 19.279], [8.427, 2.312, 23.899], [4.929, 6.19, 22.427], [6.12, 8.803, 18.581], [3.18, 8.852, 23.52], [6.689, 7.605, 21.941], [3.183, 7.599, 21.937], [3.181, 10.323, 22.129], [4.923, 4.751, 23.958], [0.716, 9.044, 18.581], [9.793, 2.257, 18.053], [1.428, 7.557, 23.886], [3.072, 2.132, 18.903], [1.136, 8.012, 16.711], [6.92, 10.123, 19.736], [8.439, 7.561, 23.898], [6.678, 5.078, 22.144], [4.151, 0.383, 17.54], [8.427, 0.946, 22.421], [1.428, 6.185, 22.419], [4.568, 8.821, 17.276], [4.922, 2.308, 23.904], [8.39, 6.328, 20.246], [4.934, 7.558, 23.896], [8.428, 4.756, 23.955], [10.178, 5.072, 22.134], [4.991, 6.253, 20.363], [6.684, 8.855, 23.526], [10.174, 3.601, 23.526], [1.43, 9.999, 23.941], [2.757, 9.016, 16.231], [4.823, 1.498, 14.307], [10.17, 6.747, 17.912], [2.822, 5.922, 14.023], [1.527, 0.744, 13.893], [9.447, 9.974, 14.298], [8.178, 6.912, 16.427], [5.088, 3.64, 19.787], [2.604, 4.094, 12.719], [7.787, 3.057, 16.884], [7.689, 8.4, 14.438], [2.862, 1.434, 15.686], [0.781, 4.544, 17.381], [10.191, 8.199, 15.455], [2.722, 3.747, 16.253], [9.044, 10.461, 16.489], [5.75, 8.471, 15.715], [6.358, 8.696, 14.529], [6.038, 1.647, 14.572], [1.728, 6.236, 16.122]]}, "structure_after_r2SCAN": {"cell_angstrom": [10.5, 10.5, 29.0], "elements": "Si O Si O O O O O O Si O O O O Si Si O Si O Si O O O O Si O Si Si O O Si O O Si Si Si O O O Si O Si O O O Si Si Si Si O O O O O O O O O O O Si Si O O Si O O Si O O O O O O O Hf Hf O O Hf O O O Hf O O Hf O Hf O O Hf O Hf O O Hf Hf O O Hf O O Hf O O O O Hf Hf Hf O O O O O Hf O Hf O O O O O O O O Hf Hf O O O Hf Hf Hf O O O O O O Hf Hf O O O O La O La La O O La O La La O O O O B B O", "tags": "00010100001101010001111001111001111101100101001000011001000111011110001111212111112121212121211111221211212122221112212222211211122122121222122211111111111111111111", "positions_angstrom": [[9.522, 5.212, 6.264], [1.116, 10.161, 7.475], [8.882, 2.516, 6.257], [0.565, 9.97, 11.952], [2.77, 6.05, 5.432], [8.317, 2.97, 12.196], [8.828, 3.955, 5.48], [6.67, 3.954, 8.83], [2.35, 8.626, 5.55], [1.227, 9.735, 5.885], [9.708, 7.885, 12.29], [8.331, 5.666, 12.105], [7.623, 1.512, 5.99], [4.092, 8.368, 9.821], [9.323, 7.994, 6.204], [3.351, 4.453, 9.041], [2.025, 3.406, 5.169], [4.542, 7.228, 8.715], [2.175, 1.933, 7.22], [1.742, 0.596, 12.23], [8.494, 1.429, 10.114], [0.212, 1.254, 9.016], [1.581, 1.981, 11.363], [5.944, 7.46, 7.896], [6.15, 8.318, 6.516], [3.07, 10.274, 11.723], [8.454, 7.204, 11.524], [9.936, 8.028, 9.299], [2.964, 0.326, 9.242], [8.635, 5.38, 7.632], [1.447, 2.0, 5.763], [5.418, 10.177, 10.769], [6.164, 2.294, 10.776], [6.408, 9.597, 11.921], [9.094, 4.299, 11.595], [1.668, 3.621, 11.546], [1.71, 0.561, 5.042], [4.23, 3.12, 9.278], [5.683, 9.33, 13.343], [3.375, 7.465, 6.0], [9.518, 6.581, 5.422], [7.576, 1.782, 11.356], [7.717, 8.217, 6.096], [4.3, 5.762, 9.362], [3.365, 7.484, 7.625], [2.111, 4.739, 6.146], [0.72, 8.306, 11.772], [8.258, 4.146, 8.607], [6.875, 0.624, 7.157], [3.033, 4.495, 7.441], [9.944, 7.774, 7.71], [7.451, 0.38, 12.203], [0.161, 4.201, 11.95], [5.924, 9.937, 6.609], [8.842, 2.826, 7.855], [9.513, 9.523, 9.727], [4.935, 7.755, 5.545], [0.576, 4.932, 6.644], [10.242, 9.147, 5.516], [0.811, 7.867, 10.168], [9.252, 0.463, 9.098], [5.76, 2.688, 9.25], [5.98, 1.523, 8.149], [8.827, 7.041, 9.952], [3.837, 9.908, 10.335], [9.008, 4.257, 9.998], [7.158, 8.195, 11.542], [1.67, 0.915, 8.372], [10.326, 1.927, 5.886], [8.086, 10.448, 8.002], [2.1, 4.28, 10.073], [1.871, 7.652, 12.614], [3.145, 5.699, 18.519], [8.203, 4.403, 19.226], [1.6, 5.434, 23.749], [3.126, 4.318, 19.952], [8.605, 6.879, 22.219], [8.854, 1.663, 20.06], [7.114, 1.66, 18.113], [10.08, 0.842, 18.116], [9.269, 5.269, 16.076], [5.711, 3.766, 16.815], [6.848, 3.043, 21.743], [9.832, 3.489, 19.801], [1.593, 2.99, 23.687], [6.609, 6.231, 17.612], [3.349, 4.286, 23.326], [7.4, 1.865, 14.646], [6.85, 4.293, 23.33], [3.543, 9.589, 19.015], [5.103, 10.685, 23.746], [3.456, 7.666, 19.437], [10.347, 8.286, 21.728], [2.576, 0.83, 18.721], [4.13, 7.614, 17.487], [1.306, 1.508, 20.058], [5.341, 2.584, 18.428], [4.625, 5.567, 16.801], [6.853, 11.013, 21.933], [8.606, 10.691, 23.744], [10.195, 8.221, 19.536], [3.353, 5.757, 21.934], [1.552, 7.317, 20.084], [6.843, 5.834, 19.511], [10.35, 11.012, 21.922], [5.342, 1.338, 20.087], [3.348, 3.036, 21.738], [1.133, 4.442, 19.679], [5.103, 1.628, 22.224], [10.353, 9.54, 23.312], [1.601, 1.624, 22.211], [10.342, 3.04, 21.732], [4.901, 6.194, 15.04], [1.443, 1.345, 17.188], [8.951, 9.782, 19.069], [8.601, 2.998, 23.695], [5.103, 6.876, 22.222], [6.236, 9.467, 18.486], [3.354, 9.538, 23.316], [6.863, 8.291, 21.737], [3.356, 8.284, 21.733], [3.355, 11.009, 21.925], [5.097, 5.437, 23.754], [0.919, 9.67, 18.383], [10.058, 2.947, 17.924], [1.602, 8.243, 23.682], [3.286, 2.802, 18.777], [1.354, 8.603, 16.527], [7.094, 10.785, 19.564], [8.613, 8.247, 23.694], [6.852, 5.764, 21.94], [4.336, 1.083, 17.32], [8.601, 1.632, 22.217], [1.602, 6.871, 22.215], [4.73, 9.496, 17.127], [5.096, 2.994, 23.7], [8.575, 6.998, 20.042], [5.108, 8.244, 23.692], [8.602, 5.441, 23.751], [10.352, 5.758, 21.93], [5.146, 6.914, 20.16], [6.858, 9.541, 23.322], [10.348, 4.287, 23.322], [1.604, 10.685, 23.737], [2.917, 9.724, 16.075], [4.942, 1.751, 14.134], [10.397, 7.316, 17.748], [2.95, 6.046, 13.896], [1.508, 0.968, 13.781], [9.447, 10.565, 14.226], [8.404, 7.34, 16.27], [5.281, 4.335, 19.557], [2.633, 4.034, 12.739], [8.099, 3.338, 16.58], [7.827, 8.784, 14.291], [2.93, 1.94, 15.438], [1.004, 5.119, 17.204], [10.309, 8.911, 15.429], [2.966, 4.352, 16.016], [9.285, 11.414, 16.357], [5.988, 9.032, 15.679], [6.491, 9.03, 14.434], [6.163, 1.808, 14.391], [1.825, 6.831, 15.829]]}, "run_times": ["melt and quench of 2 cells with the learned potential PET-MAD, 64 runs (164 atoms): 2,073 to 5,187 s each on 4 vCPUs (AMD EPYC, Intel Xeon).", "r²SCAN relaxation, 127 runs (164 atoms): 141 to 1,256 s each on 16 vCPUs (AMD EPYC, Intel Xeon).", "HSE06 single point, 4 runs (164 atoms): 614 to 1,033 s each on 16 vCPUs (Intel Xeon)."]}